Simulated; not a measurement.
{"material": "amorphous B₀.₅Ga₀.₅O₀.₉₁N₀.₃₉ on Ge", "family": "amorphous insulators on silicon, germanium and other cubic channels", "design": {"channel": "Ge", "host": "B", "guest": "Ga", "share": 0.5, "nitrogen": 0.3}, "what": "band alignment of amorphous B₀.₅Ga₀.₅O₀.₉₁N₀.₃₉ and Ge(001), as the mean of 10 stacks", "method": "A stack is periodic, with two abrupt interfaces on Ge(001), and has no native oxide, interlayer, hydrogen or fixed charge. The insulator has just enough extra anions to take the electrons of the faces' cut bonds. The insulator was melted and quenched between the faces by the learned potential PET-MAD, with every mass set to 25 u, under restraints that keep the channel whole, its back bonds free of anions, the anions apart and the film unpolarised. Then r²SCAN relaxed it for up to about eight steps at one k-point, with the channel's inner planes held, and lined up the two sides by the potentials at their atoms. The insulator's edges are medians over 6 cells of the glass alone, which PET-MAD quenched and r²SCAN relaxed. They are from PBE0 with 1/ε∞ of exact exchange, in one snapshot of PET-MAD's zero-point and 300 K vibrations. The channel's edges are HSE06's at r²SCAN's lattice, with the valence edge raised as spin–orbit coupling raises r²SCAN's. The code is our DFT code, but for the channel's lattice and spin–orbit shift and the glass's ε∞, which are VASP's. The optical permittivity is from r²SCAN in VASP.", "check_against_measurements": {"summary": "This method failed its check, against internal photoemission from one group on 12 channels and photoemission from seven groups on silicon. Between channels, a change in the insulator's conduction edge over the channel's valence edge was 0.68 eV off (root mean square), where 0.5 was allowed and predicting no change gives 0.70. A change of insulator was 0.69 eV off for electrons, against 0.64, and 0.87 for holes, against 0.92. Without silica, both were about twice as far off as predicting no change. Against internal photoemission, the conduction edges of insulators other than silica lay 0.5 eV too low on silicon, on average, and 0.5 eV too high on germanium. Barriers for holes were 0.7 eV too high on average, and Al₂O₃'s and HfO₂'s on silicon 0.9 to 2.3 eV too high. Nine of the alloy channels weren't compared, SiGe among them. The channel's gap, which the barrier for electrons subtracts, is unchecked, as are the density, the permittivity and the bonds.", "properties": {}}, "caveats": ["The potential feels no long-range field, and it sets where the ions near the interface end up, and so the interface's dipole. Melting eight pairs again in r²SCAN moved their mean barriers by up to 0.7 eV, and the standard errors leave that out.", "A stack has a gap if r²SCAN gives it over 0.3 eV at its one k-point. The others are averaged in, and the mean is unsound if they are the majority.", "By our own rule, a cell is partly crystallised if its cations' strongest Bragg peak is over half a perfect crystal's. Glassy ones have 0.15 to 0.4 of it, and some lie between.", "The hybrid's gaps of these glasses can miss those of real films by about 2 eV either way. Silica's is 9.9 eV against a measured 8.9 (Afanas'ev and Stesmans, 2000)."], "percent_of_stacks_with_a_gap": 50.0, "channel_gap_ev": 0.618, "values": {"electron_barrier_ev": 2.144, "hole_barrier_ev": 2.695, "insulator_gap_ev": 5.457, "density_g_cm3": 3.314, "optical_permittivity": 2.93}, "standard_errors_of_sampling": {"electron_barrier_ev": 0.169, "hole_barrier_ev": 0.164, "insulator_gap_ev": 0.06, "density_g_cm3": 0.082, "optical_permittivity": 0.039}, "standard_deviation_between_stacks_ev": 0.506, "with_the_glass_edges_from": {"r2scan": {"electron_barrier_ev": 1.32, "hole_barrier_ev": 1.229}, "hse06": {"electron_barrier_ev": 1.681, "hole_barrier_ev": 1.882}, "dielectric_dependent_pbe0_at_rest": {"electron_barrier_ev": 2.343, "hole_barrier_ev": 2.826}}, "partly_crystallised_but_counted_with_the_rest": {"stacks": "0 of 10", "cells_of_the_glass": "0 of 6"}, "definitions": "The barrier for holes is the channel's valence edge less the insulator's, and that for electrons is the insulator's conduction edge less the channel's. By our own rule, the glass's valence edge passes over one filled level for every 20 anions, which in oxides usually puts it 0.2 to 0.7 eV under the highest, and with nitrogen can put it further. Its conduction edge passes over up to as many empty levels that are spread over fewer than ten atoms.", "run_times": ["r²SCAN and HSE06 on the channel's crystal in our DFT code (8 atoms): 44 s on 16 vCPUs (Intel Xeon).", "melt, quench and vibrations of the glass with PET-MAD, 6 runs (134 atoms): 4,200 to 6,665 s each on 4 vCPUs (AMD EPYC).", "r²SCAN relaxation of the glass in our DFT code, 6 runs (134 atoms): 223 to 1,014 s each on 16 vCPUs (AMD EPYC, Intel Xeon).", "levels of the glass in our DFT code, once with HSE06 and twice with dielectric-dependent PBE0, 6 runs (134 atoms): 351 to 719 s each on 16 vCPUs (AMD EPYC, Intel Xeon).", "melt and quench of the insulator on the channel with PET-MAD, 10 runs (268 atoms): 950 to 1,632 s each on 16 vCPUs (AMD EPYC, Intel Xeon).", "r²SCAN relaxation of the stack in our DFT code, 10 runs (268 atoms): 263 to 537 s each on 16 vCPUs (AMD EPYC, Intel Xeon)."]}